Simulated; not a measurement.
{"formula": "Nb3MoO8", "space_group": "Cm", "property": "pair of antisites", "of": {"defect": "Mo and Nb on each other's sites", "charge": 0}, "method": {"name": "r²SCAN+U (U = 2.7 eV on Mo) supercell, relaxed in a fixed cell", "program": "dft", "known_error": "It wasn't checked against measurement; in our tests larger cells changed it by up to 0.52 eV, and may change it by more where the two atoms aren't neighbours or leave their sites."}, "notes": ["Only the neutral defect was calculated, though in a crystal with a gap a charged one may cost less.", "An element's sites are numbered in the order in which the structure lists them.", "The remaining notes are on the crystal's structure and ground state.", "The gap in r²SCAN+U may be too narrow, but a U on Mo or W can also open a gap in a crystal that is really a metal.", "r²SCAN+U can choose the wrong magnetic order, or give one to a crystal that really has none."], "caution": "The crystal's structure or ground state is in some doubt; see the notes after the results.", "values": {"energy_to_exchange_two_nearby_atoms_eV": null}, "structure": {"cell": {"a": 12.698, "b": 4.034, "c": 6.819, "beta": 107.48}, "sites": [["Nb", "2a", 0, 0, 0], ["Nb", "2a", 0.097, 0, 0.5804], ["Nb", "2a", 0.3037, 0, 0.0141], ["Mo", "2a", 0.4032, 0, 0.6029], ["O", "2a", 0.0596, 0, 0.2875], ["O", "2a", 0.143, 0, 0.9359], ["O", "2a", 0.2506, 0, 0.6647], ["O", "2a", 0.3416, 0, 0.2897], ["O", "2a", 0.4592, 0, 0.9453], ["O", "2a", 0.5668, 0, 0.5879], ["O", "2a", 0.8321, 0, 0.9772], ["O", "2a", 0.9449, 0, 0.6518]], "relaxed_in": "r²SCAN+U (U = 2.7 eV on Mo)", "starting_structure": "a calculated one from the Alexandria database"}, "ground_state": {"method": "r²SCAN+U", "program": "dft", "energy_above_hull_meV_per_atom": 108, "magnetic_order": "antiferromagnetic", "kind_of_order_is_decided_in_this_method": false}, "notes_on_the_results": {"notes": ["Its energy isn't settled. The crystal itself has a lower form, into which the defect lets it relax. With both atoms back on their own sites, the supercell of 96 atoms relaxes to 11 meV per atom under the crystal, or 1.03 eV in all. There Nb has moved furthest, by 0.27 Å, and to within 0.1 Å the space group is P1. In a supercell of 96 atoms that repeats every 10.8 Å, the calculation gave 0.09 eV for the exchange of Mo–Nb3 (3.83 Å). The swap is set against the supercell relaxed without it, which lies 1.03 eV under the undistorted crystal. A lone swap's energy in this crystal may be very different, so nothing here counts as a value. A learned potential (PET-OMat) finds the crystal itself ready to distort, as DFT does, so DFT started from the undistorted crystal. Other minima weren't looked for, and one may be lower.", "The remaining notes are on the crystal's structure and ground state.", "Started from a learned potential's guess instead, DFT relaxes the crystal into another form, with space group P1 and 13.73 Å³ per atom, which is 19 meV per atom lower, and which the energy above the hull doesn't count.", "The lowest calculated mixture of competing phases rests on the fitted energy of Mo, with which that metal's compounds are usually off by 0.1 eV for each of its atoms, and seldom by over 0.3. Alloys and other metal-rich compounds of Mo are left out in r²SCAN+U, and one of them might lower the mixture.", "In its magnetic order, a distortion strains the crystal by up to 0.2% and shifts atoms by up to 0.02 Å, which is averaged out in the structure that is given."]}, "run_times": {"this_property": ["The learned potential PET-OMat, relaxations of a supercell with an antisite pair (96 atoms, 5 defect positions): 99 s on 16 vCPUs (AMD EPYC).", "r²SCAN+U relaxation in a fixed cell, 8 runs (96 atoms, 8 k-points, spin-polarised): from 2.5 min (7 steps) to 8.0 min (20 steps) on 16 vCPUs (AMD EPYC), summing to 35 min.", "r²SCAN+U single point, 21 runs (spin-polarised): from 18 s (24 atoms, 32 k-points) to 5.2 min (96 atoms, 36 k-points) on 16 vCPUs (AMD EPYC), summing to 42 min.", "Together these used 21 vCPU-hours.", "Its runs, timed or not, include those on the perfect crystal."]}}